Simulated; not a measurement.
{"reaction": "[Cu(H₂O)₆]²⁺ + SO₃²⁻ ⇌ [Cu(SO₃)(H₂O)₃] + 3 H₂O", "what": "Binding of SO₃²⁻, to give Cu(II) with 1 × sulfite, at a net charge of 0", "ligand": {"name": "sulfite", "as_a_neutral_molecule": "H₂SO₃", "SMILES_without_its_movable_protons,_and_with_its_donors_numbered": "[O-:1][S:4]([O-:2])=[O:3]"}, "about": "An equilibrium in water at 25 °C and infinite dilution, of the sort that decides what wet etches, cleans and polishes dissolve and keep in solution. A complex here has one central atom, and is given in its lowest form found, with whatever number of bound waters that has. Ions and ligands are crossed to fill series, so many of these species would really precipitate, polymerise or react further, or form too slowly to be seen, and none of that is considered.", "series": ["Binding of SO₃²⁻, to give M(II) with 1 × sulfite, at a net charge of 0", "Binding of L, with a charge of −2, to give Cu(II) with 1 × L, at a net charge of 0", "Binding of SO₃²⁻, to give Cu(II) with n × sulfite, at a net charge of +2 − 2n"], "method": {"solvent": "There are two models of the water, both inside a continuum. The fuller one gives each solute 12 explicit outer waters, beyond any that are bound to its centre. The other has no outer waters. The continuum has no hydrogen bonds, and hydrates small or highly charged ions too weakly, so without outer waters a reaction that neutralises charge is often too favourable by many powers of ten.", "structures": "The learned potential OrbMol-v2, with a cheap continuum and corrections from DFT, searched the number of bound waters, the donors, the protons' places, the shape and the conformation. The lowest forms were then relaxed in B3LYP-D4 by PySCF, in C-PCM water with SMD's radii, with def2-SVP on H to F, def2-TZVP on heavier atoms (less the main groups' f functions), and diffuse functions on N, chalcogens and halogens. They were ranked by their free energy in ωB97M-V, the main method, less 8 kJ/mol for each bound water, which is our estimate of its gain from outer waters. The lowest was given outer waters, as were any close second and any likely form with one or two more bound waters, which may last only among outer ones. The lowest of those was then taken, by that method and the potential's vibrations, or by DFT's own where those were in doubt. It's used in every method. The model with no outer waters uses the form from which that cluster was begun, which needn't be its own lowest. Except under its clusters, a species is described below as it is with no outer waters.", "outer_waters": "The learned potential searched about 250 arrangements of the outer waters on that form, and B3LYP-D4 relaxed the whole of the likeliest cluster in which the solute keeps its protons and ligands. Its vibrations are from one-sided differences of DFT's forces, less the potential's estimate of their anharmonic error. A solute X has the chemical potential of X(H₂O)₁₂, less that of (H₂O)₁₂ at a twelfth of the liquid's concentration. One minimum so stands for the liquid's many arrangements. Bound waters may come off as it relaxes, which leaves more than 12 outer ones, and those further ones are subtracted at water's own chemical potential. The solute's conformation isn't searched again among the waters, so it may keep an inner hydrogen bond that they would really open. A free ligand, or an ion with only water's ligands, usually has the mean of two or three independent searches. Any CCSD(T) value with outer waters is ωB97M-V's, plus what CCSD(T) changes in the reaction without them, in which each proton is for this counted as H₃O⁺ less H₂O. There is none if a species has another form among the waters.", "free_energies": "All methods share the terms for nuclear motion: a rigid rotor with B3LYP-D4's unscaled harmonic vibrations, from differences of its forces, with Grimme's free-rotor entropy for modes under about 100 cm⁻¹. Small imaginary wavenumbers, which waters' nearly free turns often give, count as real. The terms include the spin's multiplicity and the symmetry number, which for a complex and its clusters is that of its donors on the nearest ideal polyhedron, halved if it's chiral and its ligand isn't. A linear complex has the whole molecule's, if that is larger. Other forms, conformers and orbital degeneracy aren't counted. Solutes are at 1 mol/L, and water is the pure liquid.", "energies": "Final energies are single points by PySCF, in the def2-TZVPD basis with density fitting, in SMD's continuum of water at 25 °C, with SMD18's radii for Br and I and at least 2 Å for each metal. Elements past Kr have def2's scalar-relativistic core potentials, and there is no other relativity, no spin–orbit coupling and no counterpoise correction. The second continuum is C-PCM, with 1.2 times the van der Waals radii (1.32 Å for H, and at least 2.4 Å for metals) and no surface tensions. The values in a vacuum are on the same structures. There most ions with two or more negative charges don't bind their last electrons, which only the basis holds in. Open shells are unrestricted. Several fillings of the centre's open shell were tried where its levels lie close.", "water": "With outer waters, a water molecule's chemical potential is the step from (H₂O)₁₂ to (H₂O)₁₃, by the means of about 16 searches of each. Without them, it's that of one molecule in the continuum, at 55.34 mol/L.", "properties": "Charges, spins and Wiberg's bond orders are of ωB97M-V's orbitals in SMD, in intrinsic atomic orbitals that are built on the free atoms' Hartree–Fock orbitals. The frontier levels are that calculation's too, where the lowest empty one is often a diffuse state, and the dipole is about the centre of mass.", "tests": "Of 464 species that were searched again with twice the starts, 13 came out over 14 kJ/mol lower with outer waters, which is 2.5 powers of ten in a constant, and 13 as much higher. The largest fall was 25 kJ/mol. Of 925 searches of outer waters on ions that had several, 1 ended over 25 kJ/mol above their middle one, or the lower of two. Such a stray is left out, but wouldn't be noticed in a complex with a ligand, which nearly always has only one. In 189 reactions with no outer waters, ωB97M-V/def2-QZVPPD was 2.9 kJ/mol from the main method on average (4.2% of their free energies' mean size). In 189 reactions with no outer waters, ωB97M-V by Psi4 was 0.9 kJ/mol from the main method on average (1.3% of their free energies' mean size).", "runs": "The runs below include those on rival forms, whose warnings needn't apply to the forms that are used."}, "results": [{"model": "with 12 outer waters", "equation": "[Cu(H₂O)₆]²⁺ + SO₃²⁻ ⇌ [Cu(SO₃)(H₂O)₃] + 3 H₂O", "known_error": "Against 553 binding constants that were measured, or follow from measured constants, ωB97M-V's values with 12 outer waters were 2.5 powers of ten off on average (50% of their mean size), with a mean error of +1.8. The other methods' average misses were: PBE0-D3(BJ) 3.3, r²SCAN-D4 2.9, CCSD(T) 2.5 (on 131). Between like-charged cases that differ only in the ion or the ligand, the 2741 changes were off by 67% of their measured mean size, and 92% of the 1754 of a power of ten or more had the right sign. Within one oxidation state, the 2708 changes were off by 67% of their measured mean size, and 92% of the 1736 of a power of ten or more had the right sign. The check of ωB97M-V, whose marks were 2 powers of ten, 50% and 85%, was missed. For the 172 with a ligand that we class, like this one, as binding by two donors, the mean error was +2.3, with a standard deviation of 1.8. For the 77 with this case's charges, the mean error was +2.1, with a standard deviation of 2.1. For the 59 with this ion, the mean error was +2.8, with a standard deviation of 2.0. Too few have this ligand to give an error for those.", "scatter": "Independent searches of one solute's outer waters scatter by about 6 kJ/mol, which here is a standard deviation of about 1.3 in the value.", "log₁₀ K of binding": {"ωB97M-V": 6.7, "PBE0-D3(BJ)": 9.7, "r²SCAN-D4": 8.2}, "agreement": "The 3 methods agree in sign, and span 3.0, or 45% of ωB97M-V's value. They share the structures and the model of the water, whose errors aren't in that spread."}, {"model": "with no outer waters", "equation": "[Cu(H₂O)₆]²⁺ + SO₃²⁻ ⇌ [Cu(SO₃)(H₂O)₃] + 3 H₂O", "known_error": "Against 553 binding constants that were measured, or follow from measured constants, ωB97M-V's values with no outer waters were 9.3 powers of ten off on average (185% of their mean size), with a mean error of +9.3. The other methods' average misses were: PBE0-D3(BJ) 10.0, r²SCAN-D4 10.1, LC-ωPBE-D3(BJ) 10.4, CCSD(T) 9.1 (on 188). Between like-charged cases that differ only in the ion or the ligand, the 2741 changes were off by 121% of their measured mean size, and 93% of the 1754 of a power of ten or more had the right sign. Within one oxidation state, the 2708 changes were off by 120% of their measured mean size, and 93% of the 1736 of a power of ten or more had the right sign. The check of ωB97M-V, whose marks were 2 powers of ten, 50% and 85%, was missed. For the 172 with a ligand that we class, like this one, as binding by two donors, the mean error was +9.8, with a standard deviation of 4.6. For the 77 with this case's charges, the mean error was +10.2, with a standard deviation of 3.4. For the 59 with this ion, the mean error was +9.6, with a standard deviation of 5.4. Too few have this ligand to give an error for those.", "log₁₀ K of binding": {"ωB97M-V": 20.8, "PBE0-D3(BJ)": 22.0, "r²SCAN-D4": 23.6, "LC-ωPBE-D3(BJ)": 22.9}, "agreement": "The 4 methods agree in sign, and span 2.8, or 13% of ωB97M-V's value. They share the structures and the model of the water, whose errors aren't in that spread.", "in_another_continuum": {"ωB97M-V in C-PCM": 26.5}}], "free_energy's_parts_kJ_per_mol": {"ωB97M-V energy in a vacuum": -1670.7, "ωB97M-V SMD solvation": 1600.4, "B3LYP-D4 nuclear motion, with spin and symmetry": -48.3, "total with no outer waters": -118.6, "ωB97M-V change to the model with outer waters": 80.6, "total with 12 outer waters": -38.0}, "species": [{"species": "[Cu(H₂O)₆]²⁺", "spin": "doublet", "spins_tried": ["doublet"], "ωB97M-V_⟨S²⟩": 0.751, "coordination_number": 6, "shape": "octahedral", "bonds_to_the_centre": [{"donor": "H₂O", "B3LYP-D4_lengths_Å": [2.022, 2.025, 2.027, 2.028, 2.302, 2.309], "ωB97M-V_bond_orders": [0.18, 0.18, 0.18, 0.18, 0.07, 0.07]}], "ωB97M-V_charges_e": {"Cu": 1.49, "H₂O, on average": 0.09}, "ωB97M-V_spin_on_the_centre": 0.81, "most_positive_proton": {"on": "O", "ωB97M-V_charge_e": 0.442, "B3LYP-D4_bond_length_Å": 0.973}, "ωB97M-V_levels_eV": {"highest filled": -11.1, "lowest empty": -1.126}, "ωB97M-V_dipole_D": 3.8, "ωB97M-V_SMD_solvation_energy_kJ_per_mol": -919.8, "B3LYP-D4_zero_point_energy_kJ_per_mol": 385.2, "B3LYP-D4_symmetric_stretch_of_the_bonds_to_the_centre_cm⁻¹": 373, "symmetry_number": 24, "searched": {"relaxations by the learned potential": 264, "constitutions ranked by DFT": 8, "forms that DFT began to relax": 6}, "other_forms": [{"form": "[Cu(H₂O)₅]²⁺", "spin": "doublet", "shape": "square pyramidal", "donors": {"H₂O": 5}, "free_energy_above_it_with_no_outer_waters_kJ_per_mol": {"ωB97M-V": 5.5, "PBE0-D3(BJ)": 2.9, "r²SCAN-D4": 5.8, "LC-ωPBE-D3(BJ)": -0.2}}, {"form": "[Cu(H₂O)₄]²⁺", "spin": "doublet", "shape": "square planar", "donors": {"H₂O": 4}, "free_energy_above_it_with_no_outer_waters_kJ_per_mol": {"ωB97M-V": 33.1, "PBE0-D3(BJ)": 29.0, "r²SCAN-D4": 35.6, "LC-ωPBE-D3(BJ)": 23.6}}], "its_clusters_with_outer_waters": [{"hydrogen_bonds_given_to_the_outer_waters": 12, "hydrogen_bonds_taken_from_them": 5, "ωB97M-V_charge_on_them_e": 0.58, "B3LYP-D4_bonds_to_the_centre_Å": {"H₂O": [2.018, 2.023, 2.03, 2.035, 2.403, 2.435]}, "ωB97M-V_chemical_potential_less_that_with_no_outer_waters_kJ_per_mol": -25.5}, {"hydrogen_bonds_given_to_the_outer_waters": 12, "hydrogen_bonds_taken_from_them": 4, "ωB97M-V_charge_on_them_e": 0.6, "B3LYP-D4_bonds_to_the_centre_Å": {"H₂O": [1.963, 1.994, 2.066, 2.082, 2.33, 2.508]}, "ωB97M-V_chemical_potential_less_that_with_no_outer_waters_kJ_per_mol": -27.8}, {"hydrogen_bonds_given_to_the_outer_waters": 12, "hydrogen_bonds_taken_from_them": 4, "ωB97M-V_charge_on_them_e": 0.62, "B3LYP-D4_bonds_to_the_centre_Å": {"H₂O": [2.004, 2.019, 2.022, 2.033, 2.425, 2.428]}, "ωB97M-V_chemical_potential_less_that_with_no_outer_waters_kJ_per_mol": -25.9}]}, {"species": "SO₃²⁻", "spin": "singlet", "ωB97M-V_most_negative_donor's_charge_e": -1.2, "ωB97M-V_levels_eV": {"highest filled": -7.497, "lowest empty": 1.403}, "ωB97M-V_dipole_D": 2.82, "ωB97M-V_SMD_solvation_energy_kJ_per_mol": -1006.7, "B3LYP-D4_zero_point_energy_kJ_per_mol": 24.2, "symmetry_number": 3, "searched": {"relaxations by the learned potential": 176, "constitutions ranked by DFT": 1, "forms that DFT began to relax": 4}, "its_clusters_with_outer_waters": [{"hydrogen_bonds_given_to_the_outer_waters": 0, "hydrogen_bonds_taken_from_them": 9, "ωB97M-V_charge_on_them_e": -0.74, "ωB97M-V_chemical_potential_less_that_with_no_outer_waters_kJ_per_mol": -51.6}, {"hydrogen_bonds_given_to_the_outer_waters": 0, "hydrogen_bonds_taken_from_them": 8, "ωB97M-V_charge_on_them_e": -0.67, "ωB97M-V_chemical_potential_less_that_with_no_outer_waters_kJ_per_mol": -49.1}, {"hydrogen_bonds_given_to_the_outer_waters": 0, "hydrogen_bonds_taken_from_them": 9, "ωB97M-V_charge_on_them_e": -0.72, "ωB97M-V_chemical_potential_less_that_with_no_outer_waters_kJ_per_mol": -54.0}]}, {"species": "[Cu(SO₃)(H₂O)₃]", "spin": "doublet", "spins_tried": ["doublet"], "ωB97M-V_⟨S²⟩": 0.753, "coordination_number": 5, "shape": "square pyramidal", "opposite_each_other": ["H₂O and O of SO₃", "H₂O and O of SO₃"], "bonds_to_the_centre": [{"donor": "O of SO₃", "B3LYP-D4_lengths_Å": [1.972, 1.973], "ωB97M-V_bond_orders": [0.3, 0.29]}, {"donor": "H₂O", "B3LYP-D4_lengths_Å": [2.031, 2.033, 2.308], "ωB97M-V_bond_orders": [0.14, 0.14, 0.06]}], "ωB97M-V_charges_e": {"Cu": 1.34, "SO₃": -1.55, "H₂O, on average": 0.07}, "ωB97M-V_spin_on_the_centre": 0.71, "most_positive_proton": {"on": "O", "ωB97M-V_charge_e": 0.442, "B3LYP-D4_bond_length_Å": 0.972}, "ωB97M-V_levels_eV": {"highest filled": -9.067, "lowest empty": -0.619}, "ωB97M-V_dipole_D": 19.38, "ωB97M-V_SMD_solvation_energy_kJ_per_mol": -233.8, "B3LYP-D4_zero_point_energy_kJ_per_mol": 221.3, "symmetry_number": 1, "searched": {"relaxations by the learned potential": 220, "constitutions ranked by DFT": 32, "forms that DFT began to relax": 9}, "other_forms": [{"form": "[Cu(SO₃)(H₂O)₂]", "spin": "doublet", "shape": "square planar", "donors": {"O of SO₃": 2, "H₂O": 2}, "free_energy_above_it_with_no_outer_waters_kJ_per_mol": {"ωB97M-V": 6.3, "PBE0-D3(BJ)": 3.8, "r²SCAN-D4": 6.6, "LC-ωPBE-D3(BJ)": 2.1}}, {"form": "[Cu(SO₃)(H₂O)₄]", "spin": "doublet", "shape": "trigonal bipyramidal", "donors": {"S of SO₃": 1, "H₂O": 4}, "free_energy_above_it_with_no_outer_waters_kJ_per_mol": {"ωB97M-V": 24.8, "PBE0-D3(BJ)": 6.6, "r²SCAN-D4": -3.7, "LC-ωPBE-D3(BJ)": 4.7}}], "B3LYP-D4_harmonic_wavenumbers_cm⁻¹": "43i 58 62 74 81 93 104 118 142 149 202 264 291 351 354 382 407 438 462 470 526 617 627 644 716 828 1054 1577 1581 1582 3737 3739 3760 3810 3811 3835", "B3LYP-D4_atoms_Å": "Cu 0.000 0.000 0.000; O 0.902 -1.662 -0.558; S 0.688 -1.450 -2.119; O 0.016 -0.017 -1.973; O 2.033 -1.245 -2.725; O -0.581 1.934 0.217; O -2.124 -0.779 0.454; O 0.526 -0.081 1.962; H -1.153 2.106 0.985; H -1.067 2.275 -0.552; H -2.704 -0.656 -0.314; H -2.107 -1.740 0.591; H 0.851 -0.957 2.230; H -0.190 0.131 2.585", "its_clusters_with_outer_waters": [{"hydrogen_bonds_given_to_the_outer_waters": 6, "hydrogen_bonds_taken_from_them": 7, "ωB97M-V_charge_on_them_e": 0.07, "B3LYP-D4_bonds_to_the_centre_Å": {"O of SO₃": [2.006, 2.029], "H₂O": [1.983, 2.018, 2.29]}, "ωB97M-V_chemical_potential_less_that_with_no_outer_waters_kJ_per_mol": -24.5}], "the_first_cluster's_B3LYP-D4_atoms_Å": "Cu 0.000 0.000 0.000; O 0.159 -1.802 -0.919; S 0.279 -1.227 -2.390; O 0.026 0.274 -1.987; O 1.731 -1.315 -2.764; O 0.271 1.890 0.535; O -2.239 -0.126 0.465; O 0.564 -0.660 1.822; H -0.550 2.458 0.590; H 0.879 2.335 -0.122; H -2.477 -1.045 0.206; H -2.270 -0.133 1.447; H 0.801 -1.625 1.744; H -0.208 -0.610 2.446; O 3.386 0.583 -1.438; H 2.822 -0.073 -1.900; H 3.379 0.307 -0.490; O -2.385 -3.220 2.601; H -2.393 -3.148 1.621; H -1.607 -3.795 2.796; O 2.007 2.905 -1.222; H 2.528 2.071 -1.379; H 1.566 3.090 -2.066; O -0.119 -4.777 2.950; H 0.302 -4.668 3.816; H 0.441 -4.255 2.325; O -2.293 -2.806 -0.163; H -1.396 -2.625 -0.530; H -2.780 -3.282 -0.852; O -1.868 3.484 0.646; H -2.255 3.535 1.533; H -2.538 2.997 0.095; O 3.406 -0.152 1.228; H 2.498 -0.159 1.581; H 3.644 -1.103 1.142; O 1.260 -3.181 1.213; H 0.929 -2.972 0.315; H 2.244 -3.156 1.133; O 3.710 -3.055 -1.932; H 2.960 -2.483 -2.214; H 3.463 -3.950 -2.211; O 3.922 -2.833 0.753; H 3.919 -2.954 -0.234; H 4.654 -3.367 1.094; O -1.768 -0.666 3.144; H -2.007 -0.381 4.038; H -2.027 -1.627 3.065; O -1.785 1.983 -3.107; H -1.125 1.327 -2.775; H -2.138 1.595 -3.922; O -3.464 1.933 -0.905; H -3.126 1.135 -0.436; H -2.942 1.959 -1.742"}], "run_times": ["a search by a learned potential (OrbMol-v2, with a cheap continuum), with single points by B3LYP-D4 in C-PCM water in PySCF, 3 runs (3 to 19 atoms): 18 to 197 s each on 8 vCPUs (AMD EPYC).", "relaxation of the likeliest forms by B3LYP-D4 in C-PCM water, in PySCF, 2 runs (19 to 20 atoms): 597 to 910 s each on 8 vCPUs (AMD EPYC).", "a search by a learned potential (OrbMol-v2, with a cheap continuum), with single points and forces by B3LYP-D4 in C-PCM water in PySCF (19 atoms): 230 s on 8 vCPUs (AMD EPYC).", "relaxation of the likeliest forms by B3LYP-D4 in C-PCM water, in PySCF, 2 runs (3 to 4 atoms): 17 to 356 s each on 4 vCPUs (AMD EPYC).", "vibrations by B3LYP-D4 in C-PCM water, in PySCF, 2 runs (3 to 4 atoms): 5 to 20 s each on 4 vCPUs (AMD EPYC).", "def2-TZVPD single points in PySCF, in four functionals in SMD water, and in ωB97M-V also in C-PCM and a vacuum, 10 runs (3 to 20 atoms): 11 to 1,227 s each on 4 vCPUs (AMD EPYC, Intel Xeon).", "vibrations by B3LYP-D4 in C-PCM water, in PySCF, 6 runs (11 to 19 atoms): 98 to 415 s each on 16 vCPUs (AMD EPYC, Intel Xeon).", "a search of outer waters by a learned potential (OrbMol-v2, with a cheap continuum), 8 runs (40 to 55 atoms): 334 to 1,164 s each on 32 vCPUs (AMD EPYC, Intel Xeon).", "relaxation with outer waters by B3LYP-D4 in C-PCM water, in PySCF, 8 runs (40 to 55 atoms): 340 to 2,543 s each on 16 vCPUs (AMD EPYC, Intel Xeon).", "vibrations with outer waters by B3LYP-D4 in C-PCM water, in PySCF, 15 runs (40 to 55 atoms): 1,008 to 3,842 s each on 32 vCPUs (AMD EPYC, Intel Xeon).", "def2-TZVPD single points in PySCF, in three functionals in SMD water, 4 runs (50 to 55 atoms): 1,244 to 2,073 s each on 16 vCPUs (AMD EPYC).", "def2-TZVPD single points in PySCF, in three functionals in SMD water, 3 runs (40 atoms): 898 to 1,031 s each on 8 vCPUs (AMD EPYC).", "a search by a learned potential (OrbMol-v2, with a cheap continuum), with single points and forces by B3LYP-D4 in C-PCM water in PySCF (20 atoms): 681 s on 16 vCPUs (Intel Xeon).", "a search for forms with more bound waters by a learned potential (OrbMol-v2, with a cheap continuum), with single points by B3LYP-D4 in C-PCM water in PySCF (17 atoms): 68 s on 8 vCPUs (AMD EPYC).", "def2-TZVPD single points in PySCF, in three functionals in SMD water (53 atoms): 936 s on 32 vCPUs (AMD EPYC)."]}